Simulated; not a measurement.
{"material": "A free film of monoclinic (P2₁/c) ZrO2 with (-101) faces, 12 layers of cations thick, at its crystal's own lattice, bare", "series": ["A free film of monoclinic (P2₁/c) ZrO2 with (-101) faces, at its crystal's own lattice, bare. What changes is the thickness.", "A free film of a compound in the phase monoclinic (P2₁/c) with (-101) faces, 12 layers of cations thick, at its crystal's own lattice, bare. What changes is the compound.", "A free film of ZrO2 with faces that come from the fluorite cube's {110}, 12 layers of cations thick, at its crystal's own lattice, bare. What changes is the phase and its face."], "method": "Plane-wave PAW DFT in VASP 6.6.1, with static nuclei and a 600 eV cutoff, on a neutral periodic film of Zr24O48 with 14 Å of vacuum and a dipole correction. It was cut from the crystal's r²SCAN+rVV10 structure (indexed on a cell of 5.130, 5.234 and 5.291 Å at 90.0°, 99.1° and 90.0°), with a face of 5.234 × 6.760 Å at 90.0°. Energies are on a 2×1 k-mesh that is shifted off Γ. Levels are on a 2×2 one with Γ, which can miss a band's edge, and so are HSE06's energies, as differences from r²SCAN+rVV10's. One-shot HSE06 is HSE06's energy and levels on r²SCAN+rVV10's orbitals, without self-consistency. There is no vibrational energy, substrate or electrode. The learned potential PET-MAD, with an electrostatic term of ours, relaxed 232 arrangements of a face on 1 cut between the layers of cations, with the inside held, and then 10 whole films. It also relaxed 6 starts made from the forms that like films take at another thickness or strain, in a smaller cell or in a like compound. With steps from PET-MAD, r²SCAN+rVV10 relaxed 1 structure. No larger cell was searched, and no other phase unless this film or a like one fell into it. Every atom was free, with no symmetry. The other functionals' values are single points on that structure and on its crystal's. By our own marks, a film keeps its phase if at most a twentieth of its middle layers' bonds break, as few are new, and as vectors they lie within 0.42 Å of the crystal's on average. A bond that moves by over 1.2 Å counts as broken.", "known_errors": ["r²SCAN+rVV10's bare surface energies, as means over Wulff shapes, against 17 measured on oxides, nearly all by calorimetry on powders: 28% off on average (our mark is 25%), and 7 are too large in size; the changes between them are 79% off (mark 50%), and 37 of 49 go the right way. This missed our marks. The measurements disagree too: monoclinic ZrO2 has 3.45 J/m² by its heat of solution (Radha et al., 2009), and 1.93 by that of adsorbing water (Drazin and Castro, 2015).", "r²SCAN+rVV10's shifts of the outer atoms, against 18 from diffraction on TiO2, Al2O3, MgO and ZnO: 64% off on average (our mark is 40%), and 12 are too large in size; 16 of 18 have the right sign. This missed our marks.", "The crystals' ionisation energies in HSE06, one-shot or self-consistent, against 9 from photoemission on oxides and GaN: 7% off on average (our mark is 10%), and 3 are too large in size; the changes between them are 71% off (mark 50%), and 24 of 27 go the right way. This missed our marks.", "A search with twice the effort, from another seed, found a lower form, by over 0.02 J/m², in 0 of 40 bare films that keep their phase. The largest gain was 0.00 J/m², or 0% of their mean surface energy.", "The records give the forms so found, but a film with no such start may have missed as much.", "In PBEsol, Quantum ESPRESSO's energies for each area differ from VASP's by 1.1% on average, in 82 of our bare films.", "On average over the 319 of our bare ZrO2 films that had both, one-shot HSE06 differs from self-consistent HSE06 by 0.2% in the energy for each area, +0.05 eV (+0.6%) in the ionisation energy and +0.12 eV (+2.4%) in the gap."], "thickness_at_the_crystal's_density_nm": 2.38, "r²SCAN+rVV10_phase": "Of the 78 bonds that its middle has as cut, it has broken 0, and it has made 0 new. As vectors they lie 0.04 Å from the crystal's. The coordination there is 6.8. So it keeps its phase.", "energies": {"about": "The film's energy over that of its crystal, for the area of its two faces, so it's their mean.", "surface_energy_J_per_m2": {"r²SCAN+rVV10": 1.653, "r²SCAN": 1.464, "PBEsol": 1.341, "LDA": 1.517, "one-shot HSE06": 1.366, "spread_as_percent_of_the_main_value": 19}, "the_compound's_usual_phase": "monoclinic (P2₁/c)", "the_film's_energy_over_that_phase's_crystal_meV_per_cation": {"r²SCAN+rVV10": 304.2, "r²SCAN": 269.4, "PBEsol": 246.7, "LDA": 279.2, "one-shot HSE06": 251.4}}, "r²SCAN+rVV10_stress": {"about": "The film's stress beyond its crystal's, as the mean of its two faces. It's positive where a face would shrink, and x is along the cell's first axis.", "surface_stress_N_per_m": {"xx": -3.61, "yy": 1.78, "xy": -0.01}}, "levels_eV": {"the_top's_vacuum_over_the_bottom's": {"r²SCAN+rVV10": 0.0, "r²SCAN": 0.0, "PBEsol": 0.0, "LDA": 0.0}, "about_the_edges": "Against the vacuum beside each face. The film's own edges are its last filled and first empty levels, wherever in the film they lie. The crystal's edges are those of the bulk, placed by the mean potential at the middle layers' cations, so they leave out surface states and confinement.", "the_film's_own_edges": {"r²SCAN+rVV10": {"top": {"ionisation_energy": 6.61, "electron_affinity": 2.38}, "bottom": {"ionisation_energy": 6.61, "electron_affinity": 2.38}, "gap": 4.23}, "one-shot HSE06": {"top": {"ionisation_energy": 7.34, "electron_affinity": 1.92}, "bottom": {"ionisation_energy": 7.34, "electron_affinity": 1.92}, "gap": 5.42}}, "the_crystal's_edges": {"r²SCAN+rVV10": {"top": {"ionisation_energy": 6.54, "electron_affinity": 2.4}, "bottom": {"ionisation_energy": 6.54, "electron_affinity": 2.4}, "gap": 4.14}, "one-shot HSE06": {"top": {"ionisation_energy": 7.27, "electron_affinity": 1.96}, "bottom": {"ionisation_energy": 7.27, "electron_affinity": 1.96}, "gap": 5.31}}}, "r²SCAN+rVV10_structure": {"about": "Coordinations are Hoppe's effective ones, with their weighted bond lengths. An anion's charge is Bader's, with its hydrogens'. A face's anions are those down to 1.2 Å under its outer layer of cations.", "space_group_within_0.05_A": "P2_1", "its_cut_leaves_two_like_faces": true, "the_crystal": {"coordination": 6.7, "bond_A": 2.143, "bader_charge_e": 2.67, "anions": ["4 O on 3 cations at 2.10 Å, -1.31 e", "4 O on 4 cations at 2.21 Å, -1.36 e"]}, "layers_of_cations_from_the_top": {"coordination": [4.8, 6.8, 6.9, 6.8, 6.8, 6.7, 6.7, 6.8, 6.8, 6.9, 6.8, 4.8], "bond_A": [2.045, 2.14, 2.162, 2.142, 2.143, 2.144, 2.144, 2.143, 2.142, 2.162, 2.14, 2.044], "bader_charge_e": [2.59, 2.66, 2.67, 2.68, 2.67, 2.67, 2.67, 2.67, 2.68, 2.67, 2.66, 2.59]}, "spacings_between_them_A": [1.739, 1.863, 2.018, 1.947, 1.972, 1.984, 1.972, 1.947, 2.018, 1.862, 1.739], "their_changes_from_the_crystal's_percent": [-12.3, -6.0, 1.8, -1.8, -0.5, 0.1, -0.5, -1.8, 1.8, -6.1, -12.3], "each_face's_anions_and_any_foreign_ones_inside": {"top": ["1 O on 2 cations at 2.00 Å, -1.29 e", "3 O on 3 cations at 2.11 Å, -1.31 e"], "bottom": ["1 O on 2 cations at 2.00 Å, -1.29 e", "3 O on 3 cations at 2.11 Å, -1.31 e"]}, "cell_A": [[5.234, 0.0, 0.0], [0.0, 6.76, 0.0], [0.0, 0.0, 37.1]], "fractional_positions": {"O": "0.0135 0.8054 0.8114; 0.7549 0.3475 0.7939; 0.2296 0.3015 0.7864; 0.6026 0.0262 0.7663; 0.7269 0.6202 0.7431; 0.0926 0.9454 0.7420; 0.2525 0.5717 0.7371; 0.8740 0.2971 0.7170; 0.3967 0.1534 0.7053; 0.7529 0.8704 0.6881; 0.2378 0.8028 0.6792; 0.6404 0.5438 0.6605; 0.1363 0.3906 0.6591; 0.7451 0.1308 0.6370; 0.2591 0.0650 0.6293; 0.3523 0.6424 0.6061; 0.8514 0.8018 0.6061; 0.7578 0.3877 0.5838; 0.2408 0.3182 0.5761; 0.1534 0.9028 0.5540; 0.6526 0.0613 0.5529; 0.7416 0.6462 0.5303; 0.2594 0.5768 0.5228; 0.3473 0.1616 0.5007; 0.8475 0.3205 0.4994; 0.7590 0.9053 0.4771; 0.2413 0.8360 0.4697; 0.1519 0.4206 0.4470; 0.6530 0.5791 0.4460; 0.7400 0.1636 0.4239; 0.2571 0.0942 0.4162; 0.3502 0.6801 0.3940; 0.8515 0.8395 0.3939; 0.7580 0.4169 0.3707; 0.2441 0.3510 0.3630; 0.6352 0.0913 0.3408; 0.1391 0.9380 0.3394; 0.7364 0.6794 0.3208; 0.2517 0.6117 0.3118; 0.8954 0.3290 0.2948; 0.3726 0.1854 0.2829; 0.7508 0.9109 0.2629; 0.5914 0.5371 0.2580; 0.2253 0.8623 0.2568; 0.1010 0.4566 0.2337; 0.7280 0.1814 0.2136; 0.2532 0.1353 0.2061; 0.5116 0.6775 0.1886", "Zr": "0.9656 0.0663 0.7859; 0.0041 0.5600 0.7818; 0.5190 0.3289 0.7467; 0.4599 0.8493 0.7273; 0.9571 0.5824 0.6918; 0.0408 0.0990 0.6817; 0.5369 0.8406 0.6383; 0.4589 0.3508 0.6264; 0.9614 0.0963 0.5873; 0.0409 0.6100 0.5725; 0.5409 0.3535 0.5338; 0.4592 0.8699 0.5197; 0.9588 0.6124 0.4803; 0.0406 0.1286 0.4662; 0.5401 0.8718 0.4275; 0.4606 0.3854 0.4127; 0.9577 0.1309 0.3735; 0.0360 0.6410 0.3617; 0.5394 0.3831 0.3183; 0.4558 0.8998 0.3081; 0.9583 0.6333 0.2728; 0.0174 0.1537 0.2533; 0.5025 0.9230 0.2182; 0.4639 0.4166 0.2141"}}, "run_times": ["a crystal's r²SCAN+rVV10 relaxation in VASP, with steps from PET-MAD (12 atoms): 274 s on 16 vCPUs (AMD EPYC).", "a search of the faces with the learned potential PET-MAD, 2 runs (72 atoms): 156 to 235 s each on 16 vCPUs (Intel Xeon).", "a film's r²SCAN+rVV10 relaxation in VASP, with steps from PET-MAD, 2 runs (72 atoms): 538 to 2,250 s each on 16 vCPUs (AMD EPYC, Intel Xeon).", "relaxations with the learned potential PET-MAD (72 atoms): 55 s on 8 vCPUs (AMD EPYC).", "a film's single points in VASP, in r²SCAN+rVV10, r²SCAN, PBEsol and the LDA, with Bader's charges by critic2 (72 atoms): 1,845 s on 16 vCPUs (AMD EPYC).", "a film's one-shot HSE06 single point in VASP, after one in r²SCAN+rVV10 (72 atoms): 2,281 s on 16 vCPUs (AMD EPYC).", "a crystal's single points in VASP, in r²SCAN+rVV10, r²SCAN, PBEsol and the LDA, with Bader's charges by critic2 (12 atoms): 153 s on 8 vCPUs (AMD EPYC).", "a crystal's one-shot HSE06 single point in VASP, after one in r²SCAN+rVV10, 2 runs (12 atoms): 177 to 197 s each on 8 vCPUs (AMD EPYC).", "a crystal's single points in VASP, in r²SCAN+rVV10, r²SCAN, PBEsol and the LDA, with Bader's charges by critic2 (12 atoms): 179 s on 16 vCPUs (AMD EPYC)."]}